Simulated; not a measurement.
{"material": "amorphous Si₆₉Zr₁₈Al₁₃ oxynitride with 58% N", "nominal_atomic_percent": {"Al": 5.2, "N": 34.8, "O": 25.2, "Si": 27.6, "Zr": 7.2}, "how_its_cells_were_made": "The learned potential PET-MAD-S 1.6 cooled 6 melts of about 98 atoms (starting temperature 3700 to 4300 K) at 82 to 95 K/ps, with its pressure corrected to DFT's, to 45% of their starting temperature, and then to 300 K in a few ps. VASP, in r²SCAN+rVV10 without spin, then relaxed each glass's atoms and volume at 0 K. Springs kept the hot anions from pairing. So fast a quench leaves more disorder than a real glass has, and the composition may really crystallise or unmix.", "cell": "Number 6 of 6. One cell's values scatter about the glass's.", "atoms_in_the_cell": {"Al": 5, "N": 35, "O": 25, "Si": 28, "Zr": 7}, "structure": {"method": "A learned potential's quench, last relaxed in r²SCAN+rVV10 by our DFT code.", "cubic_cell_side_angstrom": 10.66, "positions_angstrom": {"Al": [[2.47, 5.74, 7.6], [2.04, 7.29, 10.33], [9.63, 6.1, 0.23], [0.39, 0.17, 5.05], [7.66, 4.18, 6.19]], "N": [[4.48, 10.26, 0.61], [1.38, 2.33, 10.56], [1.38, 1.66, 4.97], [2.49, 4.25, 8.75], [3.27, 1.58, 2.21], [3.61, 9.8, 8.41], [2.61, 6.27, 0.98], [8.61, 6.4, 1.71], [6.28, 8.55, 6.22], [7.12, 5.16, 7.63], [5.46, 10.25, 2.86], [1.4, 9.4, 5.62], [7.17, 0.24, 0.59], [6.14, 0.28, 7.92], [9.02, 6.96, 6.93], [7.72, 7.73, 3.62], [0.11, 4.7, 0.63], [1.98, 9.15, 10.53], [0.13, 9.55, 8.59], [1.44, 2.02, 7.6], [0.44, 2.76, 2.62], [10.11, 6.74, 4.59], [5.81, 6.0, 2.39], [4.21, 3.17, 0.08], [9.33, 1.93, 1.05], [0.05, 8.04, 2.64], [10.18, 0.15, 3.34], [6.63, 7.79, 8.7], [8.77, 0.83, 9.04], [4.19, 6.81, 7.45], [5.41, 5.49, 9.86], [6.81, 2.81, 9.52], [6.76, 4.29, 4.57], [9.89, 9.92, 0.62], [9.51, 4.31, 5.97]], "O": [[0.15, 7.45, 10.51], [2.49, 3.91, 1.67], [5.0, 3.72, 7.92], [9.94, 0.45, 6.49], [3.8, 0.95, 6.38], [8.3, 9.44, 7.48], [4.19, 4.38, 3.31], [8.6, 6.11, 9.57], [5.07, 6.39, 4.94], [1.16, 5.44, 3.11], [6.48, 2.93, 2.18], [8.51, 2.26, 3.75], [10.37, 3.48, 8.69], [2.8, 9.79, 3.18], [4.04, 8.83, 5.37], [3.03, 3.42, 5.63], [6.03, 1.75, 4.57], [1.08, 5.86, 6.49], [7.81, 10.25, 4.91], [2.36, 7.4, 4.15], [6.58, 8.28, 1.14], [7.87, 2.44, 7.02], [3.88, 1.68, 8.87], [1.87, 7.13, 8.57], [4.16, 7.83, 10.05]], "Si": [[7.34, 1.63, 8.37], [3.88, 0.0, 2.27], [6.09, 9.8, 1.31], [9.73, 1.78, 2.79], [10.34, 9.61, 2.23], [5.12, 6.95, 8.97], [8.79, 0.59, 0.14], [2.63, 8.94, 4.56], [2.82, 2.48, 0.85], [4.38, 0.54, 7.86], [6.24, 4.36, 8.81], [10.13, 5.88, 6.13], [6.95, 2.8, 3.76], [0.07, 2.99, 0.93], [0.91, 6.94, 3.71], [4.9, 7.5, 6.06], [5.48, 5.22, 3.89], [3.89, 3.33, 9.02], [6.69, 9.22, 7.76], [3.58, 9.41, 10.08], [1.45, 5.19, 1.51], [0.31, 9.08, 10.22], [9.22, 7.08, 3.11], [2.45, 2.03, 6.25], [7.94, 6.54, 8.2], [9.53, 10.41, 7.93], [1.26, 3.05, 8.95], [7.07, 7.06, 2.12]], "Zr": [[10.12, 2.64, 6.89], [1.87, 8.94, 7.62], [8.32, 8.37, 5.45], [2.32, 3.08, 3.7], [5.93, 10.48, 4.87], [5.97, 2.0, 0.58], [4.37, 5.19, 1.14]]}}, "density": {"method": "The volume that VASP's r²SCAN+rVV10 gave after the learned potential's quench.", "known_error": "It was 4% from the measured density (root mean square) in 45 oxide glasses and dense films.", "g_per_cm3": 3.36}, "thermal_conductivity": {"method": "Calculated by the harmonic theory of Allen and Feldman, in r²SCAN+rVV10 without spin, by our plane-wave PAW DFT code. That relaxed the cell's atoms again at its volume, to 0.003 eV/Å, and found its force constants by perturbation theory, at 500 eV and Γ. They were interpolated to 4×4×4 wavevectors, with the long-ranged forces of the Born charges. A mode's diffusivity sums its couplings to the others by the heat flux, and we gave that sum's delta function a Gaussian's standard deviation of 1.6 meV, which is four spacings of the lower half of the modes. The modes have Bose–Einstein statistics, and the structure is frozen at every temperature. Anharmonicity, the long free paths of sound waves, any electrons' heat and a film's interfaces are left out.", "known_error": "It usually reads low, and it failed its check on films. For about 55 bulk oxide glasses at room temperature, it gave a median 0.8 of the measured value, and 0.65 to 1.1 for eight in ten. About a quarter of those were measured as diffusivities, which we multiplied by our own heat capacities. For 19 oxide and nitride films the median was 0.8 too, but that range was 0.5 to 1.6, and it predicted the changes between one laboratory's films no better than assuming none. In–Zn and In–Ga–Zn oxides read 0.45 to 0.75, and no oxide of Hf or Zr could be checked. Other temperatures are nearly unchecked, and the cold values can be much lower still, as Si₃N₄'s was at 100 K.", "at_300_k_w_per_m_k": 0.976, "along_x_y_and_z_at_300_k_w_per_m_k": [0.986, 0.993, 0.949], "by_temperature_w_per_m_k": {"100 K": 0.406, "150 K": 0.614, "200 K": 0.77, "250 K": 0.887, "300 K": 0.976, "400 K": 1.1, "500 K": 1.17, "600 K": 1.22}}, "dielectric_response": {"method": "Perturbation theory in r²SCAN+rVV10 by our DFT code, on a shifted 2×2×2 mesh, with the ions' part from the harmonic modes at Γ. One soft mode can dominate that part in a cell.", "known_error": "These weren't themselves checked against measurements. In 356 oxide cells both constants were a median 2% above those of a method in VASP, whose static constant erred by about 25% against measured oxides. That one was 1.6 to 1.8 times too high for five of nine films with much La or Zr, and only 0.4 to 0.6 of the four highest measured constants, those of Nb₂O₅, SrTa₂O₆, LaLuO₃ and a bismuth borate.", "electronic_dielectric_constant": 3.88, "static_dielectric_constant": 10.2, "mean_born_charges_e": {"Al": 2.92, "N": -2.43, "O": -2.07, "Si": 3.25, "Zr": 4.48}}, "run_times": ["r²SCAN+rVV10 relaxation, perturbation theory with a field and Allen–Feldman sums in our DFT code (100 atoms): 391 s on 16 vCPUs (AMD EPYC)."]}